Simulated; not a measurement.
{"formula": "RbCuThTe3", "space_group": "Cmcm", "property": "spin–orbit splittings at the band edges", "method": {"name": "r²SCAN with spin–orbit coupling", "program": "dft", "known_error": "In our tests on 11 semiconductors with no atom heavier than tellurium, r²SCAN's split-off energies were typically 5% under the measured ones (in Carrier and Wei, arXiv:cond-mat/0403409), while its gaps are usually too narrow, and its spin splittings have had only one test against measurement (Sakano et al., arXiv:1205.3005)."}, "notes": ["The bands, and so the gap, were made self-consistent with spin–orbit coupling, with no atom moved.", "The crystal has an inversion, which with time reversal keeps every level twofold, so no band's spins are split.", "Coordinates of k are in the reciprocal axes of the conventional cell.", "The remaining notes are on the crystal's structure and ground state.", "r²SCAN+rVV10 puts Cu's and Ag's filled d levels too high, so such a compound's gap is typically 0.6 to 1.1 eV too narrow, and can close.", "With spin–orbit coupling a gap in r²SCAN+rVV10 is usually too narrow, so it needn't be nearer the real one than the gap without."], "caution": "Some of these results are doubtful; see the notes after them.", "values": {"r²SCAN_gap_without_the_coupling_eV": 1.35, "r²SCAN_gap_with_the_coupling_eV": 1.25, "valence_top_at": "Γ", "conduction_bottom_at": "zone-boundary point k = (0, 1, 0)", "valence_spin_splitting_meV": 0, "valence_spin_splitting_coefficient_α_eV_Å": 0, "conduction_spin_splitting_meV": 0, "conduction_spin_splitting_coefficient_α_eV_Å": 0}, "structure": {"cell": {"a": 4.427, "b": 15.89, "c": 11.613}, "sites": [["Rb", "4c", 0, 0.2551, 0.25], ["Cu", "4c", 0, 0.5317, 0.25], ["Th", "4a", 0, 0, 0], ["Te", "4c", 0, 0.9342, 0.25], ["Te", "8f", 0, 0.3701, 0.5668]], "relaxed_in": "r²SCAN+rVV10", "starting_structure": "a calculated one from the Alexandria database"}, "ground_state": {"method": "r²SCAN+rVV10", "program": "dft", "energy_above_hull_meV_per_atom": 0, "magnetic_order": "none"}, "notes_on_the_results": {"notes": ["Without the coupling, the valence edge at Γ has three levels within 280 meV. With it, the second pair of levels there lies 204 meV lower than the first, and the third 503 meV lower. The closest fit to one threefold level has a split-off energy of 351 meV. That doesn't count as a value, since without the coupling another level lies only 258 meV beyond them, and may be among those pairs.", "Without the coupling, the conduction edge isn't a threefold level that lies clear of the other bands, so it gets no split-off energy."]}, "run_times": {"this_property": ["r²SCAN single point, 2 runs (12 atoms): 21 s (24 k-points) and 38 s (120 k-points) on 4 vCPUs (Intel Xeon).", "r²SCAN single point with band energies (12 atoms, 24 k-points, bands at 49 k-points): 12 s on 16 vCPUs (Intel Xeon).", "r²SCAN single point with band energies (12 atoms, 24 k-points, bands at 8 k-points): 26 s on 4 vCPUs (Intel Xeon).", "r²SCAN+SOC single point with band energies (12 atoms, 24 k-points, with a search for the band edges over many further k-points): 24 s on 16 vCPUs (Intel Xeon).", "Together these used 15 vCPU-minutes."]}}